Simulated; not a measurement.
{"formula": "C13H15NO5", "space_group": "P-1", "property": "effective masses", "method": {"name": "r²SCAN+rVV10 without spin–orbit coupling or phonons, as the bare bands' conductivity masses, averaged over each edge's carriers at 300 K", "program": "The DFT code and BoltzTraP2 26.3.1"}, "notes": ["A carrier's mass is the harmonic mean over directions.", "The distance to the next band is the least at one k-point, among the states within 0.1 eV of the edge.", "A density-of-states mass gives the effective density of states at 300 K, and can lie under the conductivity mass where a band isn't parabolic.", "Values are capped at 50 mₑ. A heavier mass is only rough, and the interpolation's noise can make it far too light.", "Coordinates of k are in the reciprocal axes of the conventional cell.", "The remaining notes are on the crystal's structure and ground state.", "In a crystal of molecules, the gap in r²SCAN+rVV10 was typically 35 to 45% narrower than by G₀W₀ in our tests."], "values": {"electron_mass_mₑ": 6.6, "electron_masses_by_direction_mₑ": {"along [1−10]": 2.5, "at 14° from [110]": 20, "normal to the ab plane": "over 50"}, "electron_density_of_states_mass_mₑ": 6.9, "effective_density_of_conduction_states_at_300_K_per_cm3": 4.5e+20, "conduction_bottom_at": "zone-boundary point k = (0, 0, 0.5)", "distance_to_the_next_conduction_band_eV": 0.15, "hole_mass_mₑ": 11, "hole_masses_by_direction_mₑ": {"at 2° from [1−10]": 5.1, "at 11° from the normal to the ab plane": 17, "at 18° from [110]": "over 50"}, "hole_density_of_states_mass_mₑ": 8.5, "effective_density_of_valence_states_at_300_K_per_cm3": 6.2e+20, "valence_top_at": "zone-boundary point k = (0, 0.5, 0)", "distance_to_the_next_valence_band_eV": 0.09}, "structure": {"cell": {"a": 6.566, "b": 8.144, "c": 12.24, "alpha": 85.35, "beta": 79.32, "gamma": 66.62}, "sites": [["C", "2i", 0.043, 0.1195, 0.1703], ["C", "2i", 0.0703, 0.2106, 0.0729], ["C", "2i", 0.0789, 0.6361, 0.0976], ["C", "2i", 0.0922, 0.7351, -0.0027], ["C", "2i", 0.1482, 0.5646, 0.6145], ["C", "2i", 0.151, 0.9189, 0.7986], ["C", "2i", 0.2183, 0.69, 0.4283], ["C", "2i", 0.2431, 0.5883, 0.161], ["C", "2i", 0.2806, 0.7794, 0.9653], ["C", "2i", 0.3145, 0.8686, 0.8665], ["C", "2i", 0.3498, 0.0551, 0.6653], ["C", "2i", 0.4349, 0.1, 0.3839], ["C", "2i", 0.4288, 0.643, 0.1315], ["H", "2i", 0.0657, 0.4003, 0.8779], ["H", "2i", -0.0171, 0.5702, 0.6066], ["H", "2i", 0.0286, 0.8262, 0.5697], ["H", "2i", 0.065, 0.6899, 0.4066], ["H", "2i", 0.1655, 0.0765, 0.2261], ["H", "2i", 0.2185, 0.2415, 0.0478], ["H", "2i", 0.1584, 0.5764, 0.7009], ["H", "2i", 0.2558, 0.7998, 0.386], ["H", "2i", 0.2426, 0.5087, 0.2362], ["H", "2i", 0.3109, 0.7422, 0.5721], ["H", "2i", 0.279, 0.4402, 0.5803], ["H", "2i", 0.3553, 0.5617, 0.4067], ["H", "2i", 0.3031, 0.1522, 0.5981], ["H", "2i", 0.3808, 0.1204, 0.7315], ["H", "2i", 0.4641, 0.8979, 0.8459], ["O", "2i", 0.1612, 1.0078, 0.7012], ["O", "2i", 0.2642, 0.0616, 0.404], ["O", "2i", 0.422, 0.382, 0.8154], ["O", "2i", 0.4443, 0.2453, 0.4037], ["O", "2i", 0.4403, 0.7353, 0.0313], ["N", "2i", 0.1796, 0.7171, 0.5498]], "relaxed_in": "r²SCAN+rVV10", "starting_structure": "a measured one from the Crystallography Open Database"}, "ground_state": {"method": "r²SCAN+rVV10", "program": "dft", "energy_above_hull_meV_per_atom": 191, "magnetic_order": "none"}, "notes_on_the_results": {"notes": ["Electrons, whose edge lies at the zone-boundary point k = (0, 0, 0.5): 2.49 mₑ along [1−10], 20.0 at 14° from [110] and 820 normal to the ab plane, with a harmonic mean of 6.63. Their density-of-states mass, with all bands and valleys, is 6.86 mₑ. At the edge's own wavevector, the next band lies 0.27 eV higher. Among the states within 0.1 eV of the edge, that vertical distance falls to about 0.15 eV.", "Holes, whose edge lies at the zone-boundary point k = (0, 0.5, 0): 5.06 mₑ at 2° from [1−10], 17.3 at 11° from the normal to the ab plane and 69 at 18° from [110], with a harmonic mean of 11.1. Their density-of-states mass, with all bands and valleys, is 8.48 mₑ. At the edge's own wavevector, the next band lies 0.38 eV lower. Among the states within 0.1 eV of the edge, that vertical distance falls to about 0.09 eV.", "The remaining notes are on the crystal's structure and ground state.", "Its volume ends 7% smaller than in the measured structure from which it began. The calculation leaves out thermal and zero-point expansion."], "on_the_method": {"known_error": "We have no test on crystals of molecules or on bands as narrow as its electrons' and holes', whose masses depend strongly on the functional, and whose real carriers often hop as small polarons."}}, "run_times": {"this_property": ["r²SCAN+rVV10 single point with band energies, 4 runs (68 atoms, 18 k-points): from 53 s (bands at 53 k-points) to 86 s (bands at 320 k-points) on 16 vCPUs (Intel Xeon), summing to 4.7 min.", "BoltzTraP2, band interpolation and Boltzmann transport (68 atoms, 4 bands, 315 irreducible k-points): 2 s on 4 vCPUs (Intel Xeon).", "Together these used 75 vCPU-minutes."]}}